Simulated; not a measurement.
{"formula": "Ba4Bi3FeO12", "space_group": "Im-3m", "property": "magnetic moments under pressure", "method": {"name": "r²SCAN+U (U = 2.5 eV on Fe), from cells of slightly less and more volume with the shape and atoms relaxed, at 0 K", "program": "dft", "known_error": "In our tests of r²SCAN on three strongly magnetic metals, the net moment's fall with pressure was within 12% of the measured one in two of them, but three times too small in YFe₂, and in 29 crystals whose d ln m/d ln V was 1 or more, another meta-GGA found no magnetic order in half, and typically differed by a factor of two in the rest."}, "notes": ["The values leave out spin–orbit coupling.", "The remaining notes are on the crystal's structure and ground state.", "r²SCAN+U can choose the wrong magnetic order, or give one to a crystal that really has none."], "caution": "The crystal's structure or ground state is in some doubt; see the notes after the results.", "values": {"log_moment_slope_with_log_volume": 0.18, "hydrostatic_bulk_modulus_GPa": 129}, "structure": {"cell": {"a": 8.511}, "sites": [["Ba", "8c", 0.25, 0.25, 0.25], ["Bi", "6b", 0, 0.5, 0.5], ["Fe", "2a", 0, 0, 0], ["O", "12d", 0.25, 0, 0.5], ["O", "12e", 0.2424, 0, 0]], "relaxed_in": "r²SCAN+U (U = 2.5 eV on Fe)", "starting_structure": "a calculated one from the Alexandria database"}, "ground_state": {"method": "r²SCAN+U", "program": "dft", "energy_above_hull_meV_per_atom": 31, "magnetic_order": "ferromagnetic"}, "notes_on_the_results": {"notes": ["With 2% less and more volume (steps of 0.02 in ln V), and the shape and atoms relaxed, in the same magnetic order, the pressure changes by +2.71 and −2.46 GPa, which is a bulk modulus of 129 GPa.", "The integral of the spin density's size, which is 0.24 μB per atom, changes by −0.37% when squeezed and by +0.37% when stretched, so d ln m/d ln V is 0.18. The net moment changes by +0.019 and −0.016 μB per formula unit.", "The remaining notes are on the crystal's structure and ground state.", "The crystal comes out as a metal with its U, which suits insulators: a U favours moments, and an order of charges or orbitals that would open a gap can be missed.", "Spin–orbit coupling takes the ground state's density of states at the Fermi level from 0.11 to 0.06 per eV per atom."]}, "run_times": {"this_property": ["r²SCAN+U relaxation in a fixed cell, 3 runs (20 atoms, 7×7×7 k-mesh, spin-polarised): from 15 s (1 step) to 23 s (3 steps) on 16 vCPUs (AMD EPYC), summing to 59 s."]}}